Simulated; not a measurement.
{"formula": "LiAgSO4", "space_group": "I-4", "property": "spin–orbit splittings at the band edges", "method": {"name": "r²SCAN with spin–orbit coupling", "program": "dft", "known_error": "In our tests on 11 semiconductors with no atom heavier than tellurium, r²SCAN's split-off energies were typically 5% under the measured ones (in Carrier and Wei, arXiv:cond-mat/0403409), while its gaps are usually too narrow, and its spin splittings have had only one test against measurement (Sakano et al., arXiv:1205.3005)."}, "notes": ["The bands, and so the gap, were made self-consistent with spin–orbit coupling, with no atom moved.", "Coordinates of k are in the reciprocal axes of the conventional cell.", "The remaining notes are on the crystal's structure and ground state.", "r²SCAN puts Cu's and Ag's filled d levels too high, so such a compound's gap is typically 0.8 to 1.5 eV too narrow, and can close."], "values": {"r²SCAN_gap_without_the_coupling_eV": 3.28, "r²SCAN_gap_with_the_coupling_eV": 3.23, "valence_top_at": "near k = (0.12, 0.04, 1)", "conduction_bottom_at": "Γ", "valence_spin_splitting_meV": 27, "valence_spin_splitting_coefficient_α_eV_Å": 0.09, "conduction_spin_splitting_meV": 0, "conduction_spin_splitting_coefficient_α_eV_Å": "under 0.05"}, "structure": {"cell": {"a": 5.1, "c": 7.489}, "sites": [["Li", "2a", 0, 0, 0], ["Ag", "2b", 0, 0, 0.5], ["S", "2c", 0, 0.5, 0.25], ["O", "8g", 0.1286, 0.2982, 0.1373]], "relaxed_in": "r²SCAN", "starting_structure": "a calculated one from the Alexandria database"}, "ground_state": {"method": "r²SCAN", "program": "dft", "energy_above_hull_meV_per_atom": 20, "magnetic_order": "none"}, "notes_on_the_results": {"notes": ["Without the coupling, neither edge is a threefold level that lies clear of the other bands, so no split-off energy is given.", "Spins at the valence edge: the band's two branches lie 27 meV apart. The edge lies 0.162 Å⁻¹ from the zone-boundary point k = (0, 0, 1), where time reversal makes them meet, and 9.9 meV higher than the band there. Near that point they part by 2αk, with a linear coefficient α of 0.09 eV Å across [0 0 1] and next to nothing along it. The spins turn the opposite way to k as k goes round the point, in Dresselhaus's pattern. Their component along any one axis makes up at most 50% of their squared length, with each direction of k weighted by its splitting squared. Rashba's pattern makes up 0% of the spins' squared length, with the same weights.", "Spins at the conduction edge: the band's two branches lie within 1 meV of each other. Near Γ they have no splitting that is linear in k, or one with a coefficient under 0.05 eV Å."]}, "run_times": {"this_property": ["r²SCAN+SOC single point with band energies (7 atoms, 5×5×5 k-mesh, with a search for the band edges over many further k-points): 9 s on 16 vCPUs (Intel Xeon)."]}}